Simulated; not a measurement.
{"material": "amorphous SiO₂/largely crystalline HfO₂ with an oxide layer of 50% Be and 50% Ge", "family": "dipole layers between amorphous silica and largely crystalline hafnia", "design": {"dopant": "Be", "codopant": "Ge", "share": 50}, "added_cations_1e14_per_cm2": {"Be": 3.63, "Ge": 3.63}, "method": "Learned potentials made this structure. NEP89 quenched the two films, and PET-MAD relaxed them, and then, with every mass set to 25 u, melted the middle of the stack at 5000 K, held it at 3200 K for 4.5 ps, cooled it to 1400 K in 9 ps and then to 100 K, and relaxed it. r²SCAN at 500 eV (PAW, Γ point, dipole correction) then relaxed it for up to 12 steps, towards 0.12 eV/Å. Atoms tagged 0 stayed where the potentials put them, and those tagged 2 moved as one body. The undoped stacks' and crystalline oxides' values were calculated beforehand in the DFT code, with the same PAW files. A threshold shift is the vacuum step of a blank, which is the same stack with a layer of HfO₂, less this stack's.", "check_against_measurements": "This method missed its check: for six elements, differences between mean shifts were 0.32 V off, where 0.25 was allowed and predicting no change gives 0.44. That supports a large change's direction, and not its size. The other quantities are unchecked. No measured shift was compared for Be. No measured shift was compared for Ge.", "limits": "There is no silicon channel, gate metal or fixed charge, and the layer was put at the interface by hand. The potentials have no explicit long-range electrostatics. PET-MAD's energies favour large dipoles more than r²SCAN's do, so it probably exaggerates differences between layers. The slab's free faces can set its gap. The melt's height is fixed by an assumed volume for each oxide, which the added thickness mostly repeats.", "note": "This is one small glass. Its step scatters from glass to glass by 0.6 to 1.2 V, depending on the layer, so only the mean of many is a prediction. A state's shares are as the DFT code divides it among the atoms, and another division would give other shares.", "zero_of_the_shifts": "The blank only adds HfO₂ to HfO₂, which should shift nothing, yet its vacuum step lies 0.26 ± 0.05 V from that of the stack with no layer, for an unknown cause. So the zero of these shifts is unsure by about that much, and those from the blank were mostly more negative than the measured ones.", "threshold_shift_of_all_cells_V": {"mean": 0.158, "standard_error": 0.072, "cells": 126, "mean_from_the_stack_with_no_layer": 0.423}, "r2SCAN": {"vacuum_step_hafnia_less_silica_eV": -3.778, "slab_gap_eV": 2.463, "highest_filled_state_shares": {"O": 0.94, "Si": 0.06, "Hf": 0.0, "Be": 0.0, "Ge": 0.0}, "lowest_empty_state_shares": {"O": 0.4, "Si": 0.0, "Hf": 0.59, "Be": 0.0, "Ge": 0.01}, "threshold_shift_V": 3.03, "largest_force_left_eV_per_angstrom": 0.104, "dopants": {"Be": {"effective_coordination_number": 3.49, "oxygen_bond_angstrom": 1.598, "share_of_its_oxygens_on_Si": 0.27, "share_of_its_oxygens_on_Hf": 0.87}, "Ge": {"effective_coordination_number": 3.94, "oxygen_bond_angstrom": 1.76, "share_of_its_oxygens_on_Si": 0.12, "share_of_its_oxygens_on_Hf": 0.88}}, "Si_O_Si_bridges": 45, "oxygens_on_one_Si": 6, "O_O_bonds": 0}, "structure_from_the_learned_potentials": {"cell_angstrom": [10.5, 10.5, 28.0], "elements": "O Si Si O Si Si O O O O O O O O Si Si O Si O O Si O Si O O O O O O O O O Si Si Si Si O Si O O O O O O O O O Si Si Si O O Si O Si Si Si O O Si O Si O O O O O O O O Si O O O O Hf O Hf Hf O O Hf O O Hf O O O O O O O O O Hf O O O O Hf Hf O Hf Hf Hf O O Hf O Hf O O Hf Hf Hf O Hf O Hf Hf O Hf O O O O O O O O O O O O Hf O O Hf O O Hf Hf O O O O O Be O O O O O Ge Ge Ge Ge Be Be O O O Be O", "tags": "00111101010010011110101010000111100000111001111110000100010111100000100121211221211121122222111212121221122221222221121211111112212111122221121211111111111111111111", "positions_angstrom": [[3.792, 8.636, 7.54], [7.759, 6.128, 5.806], [9.498, 1.184, 9.313], [6.503, 0.711, 13.103], [10.488, 8.725, 8.779], [1.963, 9.484, 10.848], [2.529, 9.743, 5.61], [3.947, 5.256, 9.704], [0.84, 8.974, 7.414], [9.6, 7.377, 8.82], [9.82, 1.981, 7.942], [0.315, 0.647, 5.922], [1.036, 8.526, 9.976], [5.934, 2.507, 5.516], [5.158, 8.145, 8.281], [5.572, 0.318, 11.812], [8.186, 3.73, 15.016], [3.229, 1.135, 8.926], [4.425, 1.531, 12.119], [5.305, 6.587, 7.898], [0.613, 1.41, 11.919], [7.894, 6.068, 7.418], [4.691, 5.276, 11.137], [7.062, 10.428, 5.47], [6.421, 3.147, 9.824], [6.581, 5.103, 5.358], [7.075, 1.338, 7.668], [5.059, 8.904, 5.233], [7.426, 7.683, 5.398], [4.981, 8.23, 9.882], [5.217, 9.285, 12.224], [5.906, 0.454, 10.276], [7.408, 4.249, 10.588], [0.003, 4.905, 5.945], [1.467, 10.311, 6.695], [2.9, 5.617, 5.74], [6.392, 8.9, 7.538], [5.436, 4.038, 5.824], [3.955, 4.036, 11.892], [4.483, 6.634, 11.993], [8.049, 1.431, 9.883], [0.161, 3.307, 5.792], [8.515, 2.015, 5.619], [6.276, 5.372, 10.878], [1.087, 10.368, 11.872], [0.028, 1.756, 10.464], [2.986, 2.434, 9.931], [7.272, 4.187, 13.67], [6.478, 1.589, 9.176], [7.073, 1.446, 6.05], [10.377, 5.223, 7.544], [4.625, 1.343, 8.248], [3.629, 8.592, 5.904], [8.602, 4.918, 9.646], [6.535, 8.962, 5.899], [9.963, 1.967, 6.322], [4.356, 5.309, 8.163], [1.909, 2.345, 12.308], [9.2, 5.596, 5.224], [3.297, 2.614, 11.493], [2.983, 10.4, 9.993], [4.408, 8.128, 11.402], [9.664, 10.08, 9.064], [1.372, 5.433, 5.272], [4.016, 4.548, 5.152], [2.956, 5.472, 7.365], [5.168, 4.098, 7.439], [2.117, 0.875, 7.769], [10.015, 1.558, 13.122], [3.246, 7.139, 5.332], [9.157, 5.873, 8.397], [7.943, 3.966, 12.152], [4.328, 7.452, 22.848], [0.841, 3.914, 19.039], [0.831, 10.266, 22.803], [6.152, 10.218, 18.65], [4.526, 1.149, 18.96], [0.83, 3.646, 21.313], [4.331, 8.898, 21.326], [9.442, 3.215, 17.202], [6.082, 5.061, 20.831], [0.86, 8.694, 15.572], [7.865, 6.47, 18.881], [6.95, 5.79, 13.905], [4.33, 3.645, 21.315], [5.86, 3.322, 17.309], [4.667, 1.254, 14.698], [6.082, 10.311, 20.841], [0.829, 5.012, 22.788], [7.828, 10.265, 22.802], [7.832, 5.012, 22.788], [2.58, 5.06, 20.832], [7.77, 3.942, 19.11], [2.146, 4.654, 16.961], [2.578, 0.129, 18.805], [7.828, 2.208, 22.844], [10.21, 8.772, 17.35], [7.828, 7.452, 22.846], [4.575, 6.874, 15.628], [6.079, 6.308, 22.418], [6.277, 10.274, 14.992], [4.328, 2.206, 22.846], [0.83, 8.899, 21.328], [0.946, 2.785, 17.175], [7.639, 2.278, 16.857], [2.581, 2.531, 21.03], [9.58, 7.785, 21.036], [7.83, 8.899, 21.327], [9.579, 10.312, 20.846], [6.184, 5.228, 18.497], [6.079, 7.785, 21.035], [2.579, 10.312, 20.843], [9.579, 6.306, 22.418], [9.578, 1.064, 22.427], [2.58, 6.307, 22.418], [1.036, 9.172, 19.299], [9.474, 5.14, 18.696], [0.83, 2.208, 22.842], [9.72, 10.248, 18.71], [6.079, 1.06, 22.425], [6.226, 0.711, 16.874], [3.073, 0.412, 15.456], [0.696, 1.215, 15.759], [0.75, 1.153, 18.517], [2.149, 7.305, 17.498], [1.183, 6.852, 14.88], [7.95, 9.115, 19.21], [9.579, 2.533, 21.032], [4.334, 10.264, 22.8], [6.173, 8.412, 17.736], [4.331, 5.011, 22.788], [4.382, 6.35, 18.519], [0.53, 6.492, 19.045], [2.389, 9.722, 17.041], [4.095, 7.998, 17.184], [9.581, 5.06, 20.83], [6.078, 2.532, 21.032], [7.828, 3.647, 21.313], [2.58, 7.786, 21.036], [4.092, 3.91, 19.103], [2.419, 5.603, 18.77], [2.58, 1.062, 22.426], [8.171, 1.024, 18.374], [0.83, 7.452, 22.847], [0.473, 3.891, 15.281], [8.234, 0.964, 15.381], [4.198, 9.222, 19.087], [7.44, 7.85, 18.423], [6.851, 8.387, 14.958], [5.946, 3.34, 13.796], [9.855, 5.625, 16.672], [9.884, 9.502, 14.586], [4.548, 9.564, 15.863], [4.424, 2.596, 17.994], [0.974, 5.485, 15.862], [6.287, 6.72, 15.231], [9.854, 0.736, 14.633], [0.808, 7.886, 18.313], [5.368, 2.005, 13.523], [2.87, 8.467, 11.674], [6.731, 5.814, 16.704], [2.971, 1.965, 17.133], [9.44, 4.18, 15.787], [2.109, 9.661, 14.403]]}, "structure_after_r2SCAN": {"cell_angstrom": [10.5, 10.5, 28.0], "elements": "O Si Si O Si Si O O O O O O O O Si Si O Si O O Si O Si O O O O O O O O O Si Si Si Si O Si O O O O O O O O O Si Si Si O O Si O Si Si Si O O Si O Si O O O O O O O O Si O O O O Hf O Hf Hf O O Hf O O Hf O O O O O O O O O Hf O O O O Hf Hf O Hf Hf Hf O O Hf O Hf O O Hf Hf Hf O Hf O Hf Hf O Hf O O O O O O O O O O O O Hf O O Hf O O Hf Hf O O O O O Be O O O O O Ge Ge Ge Ge Be Be O O O Be O", "tags": "00111101010010011110101010000111100000111001111110000100010111100000100121211221211121122222111212121221122221222221121211111112212111122221121211111111111111111111", "positions_angstrom": [[3.792, 8.636, 7.54], [7.759, 6.128, 5.806], [9.493, 1.191, 9.302], [6.666, 0.734, 12.881], [10.489, 8.723, 8.776], [1.999, 9.46, 10.806], [2.529, 9.743, 5.61], [3.981, 5.279, 9.72], [0.84, 8.974, 7.414], [9.595, 7.376, 8.843], [9.82, 1.981, 7.942], [0.315, 0.647, 5.922], [1.079, 8.502, 9.937], [5.934, 2.507, 5.516], [5.158, 8.145, 8.281], [5.653, 0.301, 11.667], [8.341, 3.606, 14.826], [3.227, 1.146, 8.904], [4.566, 1.569, 11.954], [5.305, 6.587, 7.898], [0.693, 1.402, 11.807], [7.894, 6.068, 7.418], [4.736, 5.276, 11.14], [7.062, 10.428, 5.47], [6.336, 3.118, 9.787], [6.581, 5.103, 5.358], [7.075, 1.338, 7.668], [5.059, 8.904, 5.233], [7.426, 7.683, 5.398], [5.009, 8.231, 9.889], [5.248, 9.317, 12.225], [5.986, 0.328, 10.14], [7.418, 4.163, 10.5], [0.003, 4.905, 5.945], [1.467, 10.311, 6.695], [2.9, 5.617, 5.74], [6.392, 8.9, 7.538], [5.436, 4.038, 5.824], [3.97, 4.047, 11.9], [4.575, 6.642, 12.007], [8.059, 1.522, 9.885], [0.161, 3.307, 5.792], [8.515, 2.015, 5.619], [6.325, 5.295, 10.92], [1.09, 10.339, 11.812], [0.101, 1.775, 10.379], [2.991, 2.471, 9.879], [7.406, 4.084, 13.494], [6.442, 1.58, 9.124], [7.073, 1.446, 6.05], [10.377, 5.223, 7.544], [4.625, 1.343, 8.248], [3.629, 8.592, 5.904], [8.597, 4.88, 9.605], [6.535, 8.962, 5.899], [9.963, 1.967, 6.322], [4.356, 5.309, 8.163], [2.017, 2.26, 12.273], [9.2, 5.596, 5.224], [3.362, 2.627, 11.421], [3.01, 10.429, 10.003], [4.45, 8.126, 11.399], [9.664, 10.076, 9.106], [1.372, 5.433, 5.272], [4.016, 4.548, 5.152], [2.956, 5.472, 7.365], [5.168, 4.098, 7.439], [2.117, 0.875, 7.769], [10.075, 1.568, 12.988], [3.246, 7.139, 5.332], [9.157, 5.873, 8.397], [8.032, 3.784, 12.008], [4.52, 7.366, 22.507], [1.046, 3.825, 18.72], [1.022, 10.18, 22.462], [6.346, 10.128, 18.31], [4.72, 1.053, 18.653], [1.022, 3.561, 20.972], [4.522, 8.812, 20.985], [9.635, 3.11, 16.929], [6.274, 4.976, 20.49], [1.042, 8.522, 15.248], [8.066, 6.381, 18.548], [7.198, 5.706, 13.665], [4.521, 3.56, 20.974], [6.033, 3.239, 17.011], [4.809, 1.164, 14.459], [6.273, 10.226, 20.5], [1.021, 4.926, 22.447], [8.019, 10.18, 22.461], [8.024, 4.927, 22.447], [2.772, 4.974, 20.491], [7.959, 3.851, 18.788], [2.342, 4.527, 16.613], [2.766, 0.032, 18.47], [8.019, 2.122, 22.503], [10.391, 8.655, 17.031], [8.019, 7.367, 22.506], [4.765, 6.795, 15.321], [6.27, 6.222, 22.077], [6.424, 10.19, 14.683], [4.519, 2.12, 22.505], [1.022, 8.814, 20.987], [1.12, 2.665, 16.861], [7.809, 2.208, 16.534], [2.772, 2.446, 20.69], [9.772, 7.699, 20.695], [8.021, 8.813, 20.986], [9.77, 10.226, 20.505], [6.364, 5.144, 18.166], [6.27, 7.699, 20.694], [2.77, 10.227, 20.503], [9.77, 6.221, 22.077], [9.77, 0.979, 22.086], [2.771, 6.222, 22.077], [1.226, 9.062, 18.97], [9.664, 5.057, 18.349], [1.021, 2.122, 22.502], [9.909, 10.153, 18.36], [6.27, 0.975, 22.084], [6.392, 0.643, 16.577], [3.216, 0.296, 15.159], [0.839, 1.061, 15.518], [0.94, 1.05, 18.23], [2.319, 7.189, 17.15], [1.387, 6.699, 14.509], [8.147, 9.013, 18.88], [9.77, 2.447, 20.691], [4.525, 10.178, 22.459], [6.353, 8.312, 17.435], [4.522, 4.926, 22.447], [4.557, 6.24, 18.2], [0.717, 6.398, 18.728], [2.541, 9.603, 16.738], [4.269, 7.9, 16.869], [9.772, 4.974, 20.49], [6.269, 2.447, 20.691], [8.02, 3.561, 20.972], [2.772, 7.7, 20.695], [4.245, 3.797, 18.78], [2.59, 5.491, 18.416], [2.771, 0.977, 22.085], [8.361, 0.919, 18.056], [1.021, 7.366, 22.506], [0.634, 3.726, 14.953], [8.388, 0.808, 15.14], [4.377, 9.121, 18.766], [7.641, 7.76, 18.082], [7.026, 8.313, 14.668], [6.044, 3.314, 13.738], [10.096, 5.503, 16.338], [10.06, 9.358, 14.296], [4.717, 9.491, 15.616], [4.602, 2.491, 17.668], [1.191, 5.319, 15.468], [6.474, 6.653, 14.927], [9.995, 0.584, 14.39], [0.988, 7.786, 17.98], [5.51, 1.987, 13.336], [2.909, 8.45, 11.645], [6.911, 5.746, 16.402], [3.139, 1.843, 16.851], [9.643, 4.05, 15.521], [2.284, 9.514, 14.124]]}, "run_times": ["melt and quench of 2 cells with the learned potential PET-MAD, 64 runs (164 atoms): 3,076 to 6,267 s each on 4 vCPUs (AMD EPYC).", "r²SCAN relaxation, 128 runs (164 atoms): 103 to 547 s each on 16 vCPUs (AMD EPYC, Intel Xeon).", "HSE06 single point, 4 runs (164 atoms): 415 to 1,285 s each on 16 vCPUs (AMD EPYC, Intel Xeon)."]}